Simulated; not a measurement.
{"title": "H₂O breaking the Si–O back bond of (*O)₃Si(OH), on α-quartz SiO₂(10-10) with 7.6 vicinal silanols per nm²", "sort": "cleavage of a back bond", "process": "chemical etching, by neutral molecules or atoms in a vacuum, with no ions, light or solvent", "equation": "(*O)₃Si(OH) + H₂O(g) → (*O)₂Si(OH)₂ + *OH", "notation": "A star marks an atom that is bound to the rest of the solid, a dot a dangling bond, and (g) one molecule or atom in the gas.", "surface": "α-quartz SiO₂(10-10) with 7.6 vicinal silanols per nm².", "molecules": ["H₂O, water"], "series": [{"series": "A molecule breaks one of a surface atom's bonds (the proton's relay: none; the surface: α-quartz SiO₂(10-10) with 7.6 vicinal silanols per nm²; the site: 1; the bond: to *O (a back bond); the atom's end groups: (OH); the atom's bonds to the solid: 3)", "what_changes": "the etchant", "here": "H₂O"}, {"series": "A molecule breaks one of a surface atom's bonds (the etchant: H₂O; the surface: α-quartz SiO₂(10-10) with 7.6 vicinal silanols per nm²; the site: 1; the bond: to *O (a back bond); the atom's end groups: (OH); the atom's bonds to the solid: 3)", "what_changes": "the proton's relay", "here": "none"}, {"series": "A molecule breaks one of a surface atom's bonds (the etchant: H₂O; the proton's relay: none; the surface: α-quartz SiO₂(10-10) with 7.6 vicinal silanols per nm²; the site: 1; the bond: to *O (a back bond); the atom's bonds to the solid: 3)", "what_changes": "the atom's end groups", "here": "(OH)"}, {"series": "A molecule breaks one of a surface atom's bonds (the etchant: H₂O; the proton's relay: none; the atom's end groups: (OH); the atom's bonds to the solid: 3; the kind of bond: one to the solid)", "what_changes": "the surface and its site, and where an atom has unlike bonds the one that breaks", "here": "α-quartz SiO₂(10-10) with 7.6 vicinal silanols per nm²; site 1; (*O)₃Si(OH); bond to *O (a back bond)"}, {"series": "A molecule breaks one of a surface atom's bonds (the etchant: H₂O; the proton's relay: none; the surface: α-quartz SiO₂(10-10) with 7.6 vicinal silanols per nm²; the site: 1; the atom's end groups at first: (OH); the kind of bond: one to the solid; the earlier steps' gas: H₂O)", "what_changes": "the number of earlier steps on that atom", "here": "0, (*O)₃Si(OH), bond to *O (a back bond)"}], "method": {"slab": "The slab was cut from the bulk crystal, with six planes of Si. Its lowest layers are held at the bulk's places, and their cut bonds are capped with OH. Its top was annealed with the learned potential PET-MAD-S 1.6, and r²SCAN+rVV10 then chose among several forms. For this record DFT relaxed all but the 50 held atoms of the slab's 120 (Si₃₀H₂₀O₇₀), in a periodic cell of 11.12 by 11.80 Å at 85° (1.31 nm²) that is 25 Å high. The cell's sides and the held atoms' places were set beforehand, with our DFT code, another plane-wave PAW code.", "dft": "Plane-wave PAW DFT in VASP 6.6.1, with a cutoff of 500 eV, the Γ point alone, Gaussian smearing of 0.01 eV and a dipole correction. Each gas is one molecule in a box, at the same cutoff. The PAW datasets are VASP's H_GW, O_GW_new and Si, whose projectors are applied in real space on slabs. Structures were converged on r²SCAN+rVV10's own forces, to 0.03 eV/Å unless a doubt says otherwise, by our optimiser, in which a learned potential only chooses the next point. Each energy is then a single point from a fresh start, with its total moment held at a whole number. Where a closed shell on a slab had orbitals that polarise easily, or a narrow gap, a start with opposed moments was tried too, and a triplet if that won, if the gap was narrow or, in r²SCAN+rVV10, if one atom had filled and empty levels close together. A molecule with a small gap was tried at other total moments. Other methods began from r²SCAN+rVV10's moments, and on a slab kept an open shell's total. The lowest state is given, and that search can miss a lower one. The values in HSE06-D3(BJ), rev-vdW-DF2 and RPBE are such single points on r²SCAN+rVV10's structures, and not those methods' own minima or saddles. RPBE has no dispersion term, so can put a state that dispersion binds, as it does a large adsorbed molecule, far too high. Short launches in RPBE start each run, seed its spins, and print the charges of r²SCAN+rVV10's orbitals, which they then hold still. Their energies and forces, of which VASP can warn, aren't used. HSE06's exact exchange is on VASP's coarser grid (PRECFOCK = Fast), which by an estimate puts about 1% of such cases off by 0.02 to 0.05 eV, or over 10% of a small value.", "search": "Paths were searched with the potential PET-MAD (PET-MAD-S 1.6, learned from r²SCAN without spin), with D3(BJ) added. From 3 choices of reacting atoms it relaxed 165 poses with the bonds half made, tried to climb from 15 of them to saddles, and drove the bonds from 16 other starts, and found 28 paths, repeats included. 7 of the lowest paths were then tried in DFT. The record gives one that runs downhill from the gas if there is one, and otherwise the lowest, preferring those without side reactions. Each saddle has a negative curvature in DFT, and was followed down on both sides. A lower path, or another reaction altogether, may exist. Any barrier between the gas and the path's start wasn't searched for in DFT. Beside those counts, a second search from 30 new starts, with another learned potential, offered DFT two further paths. The path that is given came from it. The lowest product was also sought by a second search, from new starts.", "clusters": "A value “on a cluster” is the slab's in HSE06-D3(BJ), plus the named method's less HSE06-D3(BJ)'s on H8O5Si2, which is cut from each structure around the reacting atoms, with H on its 5 cut bonds. A gas is its own cluster. Those runs are PySCF's, all-electron and scalar-relativistic (X2C), with density fitting and no counterpoise correction. The functionals are in x2c-TZVPPall with added diffuse functions, and the VV10 and rVV10 terms are evaluated on densities that were converged without them. CCSD(T) is on restricted Hartree–Fock orbitals in x2c-TZVPPall, with a frozen core, and without the empty natural orbitals that MP2 and HSE06 hardly fill. MP2 adds those orbitals and the step to x2c-QZVPPall with diffuse functions, without extrapolating. Whatever the cluster leaves out, such as most of a molecule's binding by dispersion, stays the hybrid's. As a test of the cut, the change from r²SCAN+rVV10 to HSE06-D3(BJ) in the barrier differs by 0.02 eV between cluster and slab, or 1% of that value. In six steps of deposition, ωB97M-V's values on a cluster lay a mean 0.07 eV (6%) from its values on the whole slab in our DFT code, mostly binding more, and 0.19 eV (25%) for one adsorption.", "zero_point_terms": "They are harmonic, from the vibrations of 10 atoms at and around the reacting bonds, with all the others held. DFT's are from central differences of 0.03 Å, which soften the turning of an X–H, so that a free H₂'s or HF's reads up to about 200i cm⁻¹. "}, "known_errors": ["Where 17 saddles from the same search were set against experiments, mostly for small molecules on silicon and metals, r²SCAN+rVV10's energy from the gas was off by 0.38 eV on average (70% of their mean size), and too low in 16. Against seven measured activation energies of eliminations from silanes, halodisilanes and germanes in the gas, r²SCAN+rVV10 with zero-point terms was off by 0.18 eV on average (8%), and missed our mark on the changes between like reactions (0.28 eV off, or about 100% of their mean size). On those molecules ωB97M-V (7%) and CCSD(T) (5%) met our marks. The highest step of one atom's removal didn't predict the measured activation energies of eight whole etches of Si and SiO₂, and missed our mark. Three of those, all by halogens or their atoms, had a stage for which no path to a stable product was found, and the other five were off by 0.8 eV on average (about 80%). These checks, and any counts of repeated searches, are from calculations in our DFT code, another code. The quickest 26 of 28 steps that were searched afresh in both codes had the same sort of outcome, though in one a search found only a part of the path. Their r²SCAN+rVV10 barriers and other energies differed by a mean 0.018 eV (under 2%), and by at most 0.05 eV but for two reaction energies (0.13 and 0.28 eV), whose searches probably found different products. The other 2 weren't compared.", "In a random 44 steps with a whole barrier, a harder search from another seed moved that by a mean 0.04 eV (3%), and lowered no highest saddle by over 0.05 eV, but in two it found only a barrier 0.3 or 0.5 eV (5 or 48%) higher. Of eight with a partial or stray path, it lowered one by 1.05 eV (75% of those barriers' mean). Of 11 with no barrier, it gave a saddle in one. ", "Energies are electronic ones, extrapolated to no smearing, with no zero-point, thermal or entropy terms and no spin–orbit coupling. They hold for this slab and coverage, and the slab's size wasn't varied for this case."], "reacting_bonds": {"mechanism_searched": "The reacting Si atom gains OH, and the O atom from which it parts gains H.", "site_and_mechanism": "directly", "bonds_to_form": ["Si71–O121", "O56–H122"], "bonds_to_break": ["O121–H122", "Si71–O56"]}, "outcome": "One saddle was found on the path.", "values": [{"quantity": "barrier", "definition": "The energy of the saddle less that of the path's start.", "eV": {"r²SCAN+rVV10": 2.01, "CCSD(T) on a cluster": 2.26, "HSE06-D3(BJ)": 2.13, "rev-vdW-DF2": 1.98, "RPBE": 2.32, "ωB97M-V on a cluster": 2.15}, "agreement": "The slab's 3 methods with dispersion span 0.15 eV, or 7% of r²SCAN+rVV10's value.", "zero_point_term_to_add_eV": {"r²SCAN+rVV10": -0.1}}, {"quantity": "saddle's energy from the gas", "definition": "The energy of the saddle less that of the reactants apart. It's negative where the saddle lies below the gas's level.", "eV": {"r²SCAN+rVV10": 1.35, "CCSD(T) on a cluster": 1.64, "HSE06-D3(BJ)": 1.5, "rev-vdW-DF2": 1.37, "RPBE": 2.05, "ωB97M-V on a cluster": 1.54}, "agreement": "The slab's 3 methods with dispersion agree on the sign, and span 0.15 eV, or 11% of r²SCAN+rVV10's value. RPBE, without dispersion, has the same sign as r²SCAN+rVV10.", "zero_point_term_to_add_eV": {"r²SCAN+rVV10": 0.01}}, {"quantity": "reverse barrier", "definition": "The energy of the saddle less that of the path's end.", "eV": {"r²SCAN+rVV10": 1.32, "CCSD(T) on a cluster": 1.44, "HSE06-D3(BJ)": 1.35, "rev-vdW-DF2": 1.24, "RPBE": 1.57, "ωB97M-V on a cluster": 1.39}, "agreement": "The slab's 3 methods with dispersion span 0.11 eV, or 8% of r²SCAN+rVV10's value.", "zero_point_term_to_add_eV": {"r²SCAN+rVV10": -0.07}}, {"quantity": "adsorption energy", "definition": "The energy of the path's start less that of the reactants apart. It's negative where the gas binds, before it reacts. Only places near the reacting sites were searched.", "eV": {"r²SCAN+rVV10": -0.66, "CCSD(T) on a cluster": -0.62, "HSE06-D3(BJ)": -0.63, "rev-vdW-DF2": -0.61, "RPBE": -0.27, "ωB97M-V on a cluster": -0.61}, "agreement": "The slab's 3 methods with dispersion agree on the sign, and span 0.05 eV, or 8% of r²SCAN+rVV10's value. RPBE, without dispersion, has the same sign as r²SCAN+rVV10.", "zero_point_term_to_add_eV": {"r²SCAN+rVV10": 0.11}}, {"quantity": "reaction energy", "definition": "The energy of the path's end less that of the reactants apart. It's negative where the step releases energy. The product is the minimum in which this path ends, and may not be the lowest.", "eV": {"r²SCAN+rVV10": 0.03, "CCSD(T) on a cluster": 0.2, "HSE06-D3(BJ)": 0.15, "rev-vdW-DF2": 0.13, "RPBE": 0.48, "ωB97M-V on a cluster": 0.15}, "agreement": "The slab's 3 methods with dispersion agree on the sign, and span 0.12 eV.", "zero_point_term_to_add_eV": {"r²SCAN+rVV10": 0.08}}, {"quantity": "reaction energy to the lowest product found", "definition": "The same equation's energy, to the lowest product of a separate search over sites and conformers, which a learned potential proposed and DFT relaxed. No path to that product was calculated. This case's series take this value. Its route or site: directly. In it O56 is bonded to H122 and Si46; Si71 is bonded to O121, O77, O65 and O111; O121 is bonded to H123 and Si71; H122 is bonded to O56.", "eV": {"r²SCAN+rVV10": -0.13, "HSE06-D3(BJ)": -0.02, "rev-vdW-DF2": -0.05, "RPBE": 0.33}, "agreement": "The slab's 3 methods with dispersion agree on the sign, and span 0.11 eV, or 85% of r²SCAN+rVV10's value. RPBE, without dispersion, has the opposite sign to r²SCAN+rVV10."}], "rate_constants": {"about": "log₁₀ of rates in s⁻¹ over one saddle at one site, by harmonic transition-state theory. Each takes its method's energies, and r²SCAN+rVV10's quantum vibrations of the atoms that the zero-point terms cover, with those under 50 cm⁻¹ raised to that. The spread is that of the methods with dispersion. It isn't the whole error, since tunnelling, other paths, anharmonic motion and the other atoms' entropy are left out. None is given where a barrier is too low for the theory, or from a molecule that the method binds by under 3kT. They haven't been checked against measurements, and aren't rates of growth or etching.", "tables": [{"of": "From the gas over the saddle. It's for a free site and an ideal gas at 1 Torr, and holds while adsorbed molecules mostly desorb again. None is given where they would mostly fill the site.", "rates": [{"celsius": 25, "log10_per_second": {"r²SCAN+rVV10": -20.8, "CCSD(T) on a cluster": -25.7, "HSE06-D3(BJ)": -23.3, "rev-vdW-DF2": -21.1, "RPBE": -32.7, "ωB97M-V on a cluster": -24.0}, "spread_in_decades": 4.9}, {"celsius": 250, "log10_per_second": {"r²SCAN+rVV10": -11.1, "CCSD(T) on a cluster": -13.9, "HSE06-D3(BJ)": -12.6, "rev-vdW-DF2": -11.3, "RPBE": -17.9, "ωB97M-V on a cluster": -13.0}, "spread_in_decades": 2.8}, {"celsius": 600, "log10_per_second": {"r²SCAN+rVV10": -5.8, "CCSD(T) on a cluster": -7.5, "HSE06-D3(BJ)": -6.7, "rev-vdW-DF2": -6.0, "RPBE": -9.9, "ωB97M-V on a cluster": -6.9}, "spread_in_decades": 1.7}]}, {"of": "From the path's start over the saddle. The molecule can desorb instead, so this doesn't rank gases by how readily they react.", "rates": [{"celsius": 25, "log10_per_second": {"r²SCAN+rVV10": -20.1, "CCSD(T) on a cluster": -24.2, "HSE06-D3(BJ)": -22.2, "rev-vdW-DF2": -19.6, "RPBE": -25.3, "ωB97M-V on a cluster": -22.5}, "spread_in_decades": 4.6}, {"celsius": 250, "log10_per_second": {"r²SCAN+rVV10": -6.2, "CCSD(T) on a cluster": -8.6, "HSE06-D3(BJ)": -7.4, "rev-vdW-DF2": -5.9, "RPBE": -9.2, "ωB97M-V on a cluster": -7.6}, "spread_in_decades": 2.7}, {"celsius": 600, "log10_per_second": {"r²SCAN+rVV10": 1.2, "CCSD(T) on a cluster": -0.2, "HSE06-D3(BJ)": 0.5, "rev-vdW-DF2": 1.4, "RPBE": null, "ωB97M-V on a cluster": 0.4}, "spread_in_decades": 1.6}]}, {"of": "Backwards from the path's end over the saddle.", "rates": [{"celsius": 25, "log10_per_second": {"r²SCAN+rVV10": -8.8, "CCSD(T) on a cluster": -10.9, "HSE06-D3(BJ)": -9.3, "rev-vdW-DF2": -7.4, "RPBE": -13.0, "ωB97M-V on a cluster": -10.0}, "spread_in_decades": 3.5}, {"celsius": 250, "log10_per_second": {"r²SCAN+rVV10": 0.3, "CCSD(T) on a cluster": -0.9, "HSE06-D3(BJ)": 0.0, "rev-vdW-DF2": 1.0, "RPBE": -2.1, "ωB97M-V on a cluster": -0.4}, "spread_in_decades": 1.9}, {"celsius": 600, "log10_per_second": {"r²SCAN+rVV10": 5.1, "CCSD(T) on a cluster": 4.4, "HSE06-D3(BJ)": 4.9, "rev-vdW-DF2": 5.5, "RPBE": 3.6, "ωB97M-V on a cluster": 4.7}, "spread_in_decades": 1.1}]}]}, "states": {"about": "All of these are r²SCAN+rVV10's, unless a key names another method. An atom's number is its place in the cell, and a bonded neighbour is any atom within about 1.3 times the sum of the covalent radii, which at a saddle can be a mere contact. Energies count from the surface before the step, with any arriving gas far away. An imaginary wavenumber is from DFT's curvature along a direction that the optimiser's model gave, so its size is roughly a lower limit. Stiff vibrations are the harmonic ones above 1300 cm⁻¹, of the atoms around the reacting bonds alone. A slab's gap and edges are those of the whole thin slab at its k-points, surface states and underside included, so they aren't the material's own. Where a molecule has no bound empty level, its LUMO is a state of its box. The dipole is the whole cell's, and is positive where its positive end is on top. Bader's charges are from VASP's smooth valence density, in basins that critic2 found, and in tests lay up to 0.23 e from those of our DFT code (about 6% of Si's, and 10% of H's). ", "in_order": [{"state": "the surface before the step", "is": "a minimum", "lengths_Å": {"Si71–O56": 1.62}, "stiff_vibrations_per_cm": [3405], "bonded_neighbours_Å": {"O56": "Si46 1.61, Si71 1.62", "Si71": "O77 1.61, O111 1.61, O56 1.62, O65 1.63"}, "bader_charges_e": {"O56": -1.63, "Si71": 3.24}, "gap_eV": {"r²SCAN+rVV10": 6.44, "HSE06-D3(BJ)": 7.54}, "band_edges_from_the_vacuum_eV": {"r²SCAN+rVV10": {"highest_filled": -8.5, "lowest_empty": -2.06}, "HSE06-D3(BJ)": {"highest_filled": -9.41, "lowest_empty": -1.87}}, "dipole_e_Å": -0.24, "angles_deg": {"Si71–O56–Si46": 139}}, {"state": "the arriving gas", "is": "a molecule of H₂O", "lengths_Å": {"O121–H122": 0.96}, "stiff_vibrations_per_cm": [1629, 3778, 3882], "bonded_neighbours_Å": {"O121": "H122 0.96, H123 0.96", "H122": "O121 0.96"}, "bader_charges_e": {"O121": -1.25, "H122": 0.62}, "homo_lumo_gap_eV": {"r²SCAN+rVV10": 7.19, "HSE06-D3(BJ)": 7.95}}, {"state": "the path's start", "is": "a minimum", "energy_eV": -0.66, "lengths_Å": {"Si71–O121": 3.91, "O56–H122": 4.7, "O121–H122": 0.96, "Si71–O56": 1.62}, "stiff_vibrations_per_cm": [1653, 3323, 3469, 3814], "bonded_neighbours_Å": {"O56": "Si46 1.62, Si71 1.62", "Si71": "O77 1.61, O111 1.62, O56 1.62, O65 1.63", "O121": "H122 0.96, H123 0.98", "H122": "O121 0.96"}, "bader_charges_e": {"O56": -1.63, "Si71": 3.25, "O121": -1.31, "H122": 0.65, "sum over the atoms from the gas": 0.03}, "gap_eV": {"r²SCAN+rVV10": 6.37, "HSE06-D3(BJ)": 7.48}, "dipole_e_Å": -0.19}, {"state": "the saddle", "is": "a saddle", "energy_eV": 1.35, "lengths_Å": {"Si71–O121": 1.79, "O56–H122": 1.34, "O121–H122": 1.1, "Si71–O56": 1.95}, "angles_deg": {"H122–O121–Si71": 84, "O56–Si71–O121": 73, "O121–H122–O56": 131, "Si71–O56–H122": 72}, "imaginary_wavenumber_per_cm": 568, "stiff_vibrations_per_cm": [1457, 2086, 3170, 3801], "bonded_neighbours_Å": {"O56": "Si46 1.61, Si71 1.95", "Si71": "O77 1.63, O65 1.64, O111 1.69, O121 1.79, O56 1.95", "O121": "H123 1.00, H122 1.10, Si71 1.79", "H122": "O121 1.10"}, "bader_charges_e": {"O56": -1.55, "Si71": 3.24, "O121": -1.45, "H122": 0.66, "sum over the atoms from the gas": -0.07}, "gap_eV": {"r²SCAN+rVV10": 6.1, "HSE06-D3(BJ)": 7.23}, "dipole_e_Å": -0.04}, {"state": "the path's end", "is": "a minimum", "energy_eV": 0.03, "lengths_Å": {"Si71–O121": 1.63, "O56–H122": 0.97, "O121–H122": 1.85, "Si71–O56": 3.16}, "stiff_vibrations_per_cm": [3439, 3667, 3709], "bonded_neighbours_Å": {"O56": "H122 0.97, Si46 1.61", "Si71": "O65 1.62, O77 1.62, O121 1.63, O111 1.63", "O121": "H123 0.98, Si71 1.63", "H122": "O56 0.97"}, "bader_charges_e": {"O56": -1.5, "Si71": 3.23, "O121": -1.51, "H122": 0.68, "sum over the atoms from the gas": -0.11}, "gap_eV": {"r²SCAN+rVV10": 6.37, "HSE06-D3(BJ)": 7.49}, "dipole_e_Å": -0.04}]}, "structures": {"about": "Positions in Å of the reacting groups and the atoms that hold them, with the vacuum along +z. The minima and saddles are r²SCAN+rVV10's. The slab is periodic in its plane, so two bonded atoms may be printed a cell apart.", "the path's start": "Si46 5.82 11.04 11.41; O56 4.59 10.92 12.45; O65 2.59 9.31 13.22; Si71 4.00 10.00 13.65; O77 5.03 8.80 13.98; O111 3.84 10.89 15.00; O121 5.92 11.82 16.53; H122 5.80 12.78 16.60; H123 5.10 11.47 16.13", "the saddle": "Si46 5.82 11.03 11.44; O56 4.63 10.94 12.52; O65 2.68 9.43 13.11; Si71 4.05 9.76 13.95; O77 5.35 8.83 13.68; O111 3.60 9.08 15.43; O121 4.53 11.31 14.71; H122 4.75 11.62 13.67; H123 3.85 11.96 15.04", "the path's end": "Si46 5.85 11.05 11.39; O56 4.63 11.15 12.43; O65 2.43 9.11 13.70; Si71 3.66 9.24 14.75; O77 5.00 8.68 14.04; O111 3.34 8.31 16.05; O121 4.12 10.76 15.11; H122 4.72 11.00 13.38; H123 3.55 11.56 15.09"}, "run_times": ["search for the lowest product with the learned potential PET-MAD and D3(BJ) (123 atoms): 444 s on 16 vCPUs (Intel Xeon).", "search for the step's paths with the learned potential PET-MAD and D3(BJ) (123 atoms): 3,734 s on 16 vCPUs (AMD EPYC).", "starts for a second search with the learned potential PET-MAD and D3(BJ) (123 atoms): 330 s on 8 vCPUs (AMD EPYC).", "searches for saddles and their ends with a learned potential, and not DFT (123 atoms): 73 s on one shared H100.", "single points on a second search's paths with the learned potential PET-MAD and D3(BJ) (123 atoms): 84 s on 4 vCPUs (Intel Xeon).", "first guesses at the step's saddles with the learned potential PET-MAD and D3(BJ) (123 atoms): 412 s on 16 vCPUs (AMD EPYC).", "relaxations with a learned potential, and not DFT (123 atoms): 61 s on one shared H100.", "checks of the proposed structures with the learned potential PET-MAD and D3(BJ) (123 atoms): 24 s on 8 vCPUs (AMD EPYC).", "single points of a molecule or a capped cluster in HSE06-D3(BJ), ωB97M-V, r²SCAN+rVV10, in a triple-zeta basis, in PySCF, 5 runs (3 to 15 atoms): 12 to 87 s each on 8 vCPUs (AMD EPYC, Intel Xeon).", "CCSD(T) of a molecule or a capped cluster in a triple-zeta basis, with MP2 in a quadruple-zeta one, in PySCF, 2 runs (3 to 12 atoms): 6 to 125 s each on 8 vCPUs (AMD EPYC, Intel Xeon).", "CCSD(T) of a molecule or a capped cluster in a triple-zeta basis, with MP2 in a quadruple-zeta one, in PySCF, 3 runs (15 atoms): 167 to 245 s each on 16 vCPUs (AMD EPYC, Intel Xeon)."]}